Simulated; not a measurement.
{"formula": "CuCr2S4", "space_group": "Fd-3m", "property": "Bader charges", "method": {"name": "r²SCAN, with Bader's analysis of the density", "program": "our DFT code", "known_error": "In our tests on over 100 crystals, our DFT code's and VASP's mean charges of an element differed by 0.01 e in the median, and by about 0.3 e at most, in perchlorates, where our DFT code's match a calculation with all the electrons."}, "notes": ["A Bader charge is not an oxidation state: in a salt it's usually smaller, and in an alloy it also counts how the atoms share the space.", "Our own script averages the atoms' charges, and gives any maximum of the density on a bond between two like atoms of a non-metal or metalloid to those atoms.", "Electrons between the atoms, as in an electride, count as an atom's unless the density has a maximum there.", "The remaining notes are on the crystal's structure and ground state.", "Without a U, r²SCAN can turn an insulating sulfide or selenide with moments into a metal, as r²SCAN did GaV₄S₈ in our tests, though most such metals had no gap in HSE06 either.", "r²SCAN can give a metal moments that are too large, or that the real one lacks, and can choose the wrong order."], "structure": {"origin_choice": 2, "cell": {"a": 9.836}, "sites": [["Cu", "8a", 0.125, 0.125, 0.125], ["Cr", "16d", 0.5, 0.5, 0.5], ["S", "32e", 0.2573, 0.2573, 0.2573]], "relaxed_in": "r²SCAN", "starting_structure": "a measured one from the Crystallography Open Database"}, "values": {"mean_charges_e": {"Cu": 0.65, "Cr": 1.39, "S": -0.86}, "mean_basin_volumes_Å3": {"Cu": 13.3, "Cr": 9.4, "S": 21.7}}, "ground_state": {"method": "r²SCAN", "program": "our DFT code", "energy_above_hull_meV_per_atom": 0, "magnetic_order": "ferromagnetic"}, "run_times": {"this_property": ["Our DFT code, r²SCAN single point with Bader charges (14 atoms, 7×7×7 k-mesh, spin-polarised): 58 s on 4 vCPUs (Intel Xeon)."]}}